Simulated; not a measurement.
{"formula": "Ga0.9Sc0.1TaO4", "space_group": "P2/c", "property": "random alloy", "of": {"alloy": "Ga1-xScxTaO4", "x": 0.1}, "method": {"name": "r²SCAN on a special quasirandom cell of 120 atoms, at 0 K and without the entropy of mixing; the gap is HSE06's without spin–orbit coupling, self-consistent on one k-point, plus what a dense mesh adds in the end members, and with degenerate band edges averaged", "program": "The DFT code, and icet 4.0 for the arrangement"}, "notes": ["A point with no name holds a band edge of an end member, and in the alloy may lie on a valley's slope.", "In our tests two codes' mixing energies differed by up to 1.3 meV per atom, which here would be 0.09 eV in the interaction parameter.", "The cell holds only 2 Sc atoms, so it is a rough stand-in for a random alloy, above all for the bowing.", "The distances are means over each shared site's 6 nearest atoms.", "Coordinates of k are in the reciprocal axes of the conventional cell."], "structure": {"cell": {"a": 4.615, "b": 5.589, "c": 4.979, "beta": 90.31}, "sites": [[{"Ga": 0.9, "Sc": 0.1}, "2e", 0, 0.1636, 0.25], ["Ta", "2f", 0.5, 0.6798, 0.25], ["O", "4g", 0.2297, 0.1141, 0.9192], ["O", "4g", 0.273, 0.3868, 0.421]], "relaxed_in": "r²SCAN", "starting_structure": "one between the relaxed GaTaO4 and ScTaO4, both begun in the structure of GaTaO4, which is a calculated one from the Materials Cloud three-dimensional crystals database, as copied in the data set Massive Atomic Diversity"}, "values": {"band_gap_eV": 5.19, "band_gap_with_spin_orbit_eV": 5.18, "gap_type": "indirect", "valence_top_at": "Γ", "conduction_bottom_at": "near k = (0.12, 0.01, −0.45)", "least_direct_gap_eV": 5.48, "gaps_to_the_conduction_edge_at_other_points_eV": {"near k = (0.29, 0.49, 0.35)": 5.39, "near k = (0.12, 0, 0.36)": 5.47, "zone-boundary point k = (0, 0.5, 0)": 5.57, "near k = (0.36, 0, −0.39)": 5.64}, "bowing_at_this_x_eV": 0.66, "end_members_gaps_in_this_structure_eV": {"GaTaO4": 5.17, "ScTaO4": 5.84}, "mixing_energy_meV_per_atom": 3.6, "interaction_parameter_eV_per_shared_site": 0.238, "formation_energy_eV_per_atom": -2.763, "density_g_per_cm3": 8.07, "volume_Å3_per_atom": 10.7, "volume_above_vegards_law_percent": 0.0, "mean_nearest_neighbour_distances_Å": {"Ga–O": 1.99, "Sc–O": 2.09}}, "ground_state": {"method": "r²SCAN", "program": "dft", "energy_above_hull_meV_per_atom": 4}, "notes_on_the_results": {"notes": ["The bowing is of the gap from Γ to near k = (0.12, 0.01, −0.45), which is 5.17 eV in GaTaO4 and 5.98 in ScTaO4.", "The structure is the supercell's average, in GaTaO4's symmetry, and the atoms lie up to 0.10 Å from its sites. A learned potential took the relaxation's first steps, and DFT finished it.", "The formation energy is relative to α-Ga, hcp Sc (ferromagnetic in r²SCAN, unlike the real metal; the moments lower that metal by about 40 meV per Sc atom), bcc Ta and O₂ molecules."], "on_the_method": {"known_error": "In our tests on 35 oxides of early transition metals to which it gave over 4 eV, HSE06's gap was always wider than the measured one, mostly an edge of absorption, by 1.0 eV on average."}}, "run_times": {"this_property": ["r²SCAN single point, 4 runs (12 atoms): from 3 s (48 k-points) to 36 s (300 k-points) on 4 vCPUs, summing to 74 s.", "r²SCAN relaxation (12 atoms, 72 k-points, 6 steps): 8 s on 4 vCPUs (AMD EPYC).", "r²SCAN single point with band energies (12 atoms, 72 k-points, bands at 163 k-points): 9 s on 16 vCPUs (AMD EPYC).", "r²SCAN single point with band energies, 2 runs (12 atoms, 72 k-points): 7 s (bands at 85 k-points) and 11 s (bands at 99 k-points) on 4 vCPUs (Intel Xeon).", "r²SCAN+SOC single point with band energies (12 atoms, 48 k-points, bands at 16 k-points): 6 s on 16 vCPUs (AMD EPYC).", "The learned potential PET-MAD, first guess at the structure, which DFT may not use (12 atoms): 15 s on 4 vCPUs (AMD EPYC).", "r²SCAN single point, 4 runs (12 atoms): from 9 s (80 k-points) to 14 s (300 k-points) on 4 vCPUs (Intel Xeon), summing to 44 s.", "r²SCAN relaxation, 3 runs (12 atoms): from 6 s (48 k-points, 2 steps) to 13 s (72 k-points, 6 steps) on 4 vCPUs (Intel Xeon), summing to 31 s.", "r²SCAN relaxation (120 atoms, 2×2×2 k-mesh, 5 steps): 94 s on 16 vCPUs (Intel Xeon).", "r²SCAN single point with band energies, 2 runs: 8 s (12 atoms, 72 k-points, bands at 147 k-points) and 58 s (120 atoms, 1 k-point, bands at 12 k-points) on 16 vCPUs (Intel Xeon).", "r²SCAN single point with band energies, 4 runs (12 atoms): from 6 s to 7 s (both of those: 10 k-points, bands at 9 k-points) on 4 vCPUs (Intel Xeon), summing to 27 s.", "The learned potential PET-MAD, relaxations of the shaken end members, with the choice of their supercell (120 atoms): 28 s on 4 vCPUs (Intel Xeon).", "HSE06 single point with band energies, 4 runs (12 atoms, bands at 9 k-points): from 8 s (48 k-points) to 13 s (10 k-points) on 16 vCPUs, summing to 46 s.", "icet and the learned potential PET-MAD, search for a special quasirandom structure, and its relaxation to start DFT from (120 atoms): 35 s on 4 vCPUs (Intel Xeon).", "r²SCAN+SOC single point with band energies, 2 runs (12 atoms, 10 k-points, bands at 9 k-points): 15 to 16 s each on 4 vCPUs (Intel Xeon).", "HSE06 single point with unfolded bands (120 atoms, 1 k-point, bands at 9 k-points): 58 min on 16 vCPUs (Intel Xeon).", "Together these used 17 vCPU-hours.", "Of these, the runs added for a random alloy's supercell (methods run: r²SCAN, a learned potential, HSE06, r²SCAN+SOC) used 17 vCPU-hours.", "A calculation may also rest on runs that weren't added for it.", "Its runs, timed or not, include those on its pure end members."]}}